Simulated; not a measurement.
{"formula": "Cs2CaSnCl6", "space_group": "Fm-3m", "property": "band gap", "method": {"name": "HSE06, without phonons or spin–orbit coupling, but for the values that name the coupling", "program": "dft"}, "notes": ["The change that spin–orbit coupling makes to the gap is from HSE06 made self-consistent with it."], "values": {"band_gap_eV": 4.46, "gap_type": "direct", "valence_top_at": "L", "conduction_bottom_at": "L", "least_direct_gap_eV": 4.46, "band_gap_with_spin_orbit_eV": 4.36, "least_direct_gap_with_spin_orbit_eV": 4.36}, "structure": {"cell": {"a": 10.92}, "sites": [["Cs", "8c", 0.25, 0.25, 0.25], ["Ca", "4a", 0, 0, 0], ["Sn", "4b", 0.5, 0.5, 0.5], ["Cl", "24e", 0.2455, 0, 0]], "relaxed_in": "r²SCAN+rVV10", "starting_structure": "a calculated one from the Materials Project"}, "ground_state": {"method": "r²SCAN+rVV10", "program": "dft", "energy_above_hull_meV_per_atom": 30, "band_gap_eV": 3.89, "band_gap_with_spin_orbit_eV": 3.79, "magnetic_order": "none"}, "notes_on_the_results": {"on_the_method": {"known_error": "In our tests on ten ionic halides to which it gave 4 to 6 eV, HSE06 was 1.1 to 2.6 eV narrower than the measured band gap."}}, "run_times": {"this_property": ["HSE06 single point with band energies, 2 runs (10 atoms, 16 k-points): 5 s (bands at 1 k-point) and 8 s (bands at 2 k-points) on 16 vCPUs (AMD EPYC).", "HSE06+SOC single point with band energies (10 atoms, 16 k-points, bands at 1 k-point): 52 s on 16 vCPUs (Intel Xeon).", "Together these used 17 vCPU-minutes."]}}